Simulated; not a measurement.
{"formula": "C12H8F3N3O", "space_group": "P-1", "property": "refractive index and optical absorption", "method": {"name": "r²SCAN+rVV10 by independent particles, moved to HSE06's gap, without excitons, local fields, phonons or spin–orbit coupling", "program": "dft", "known_error": "In our tests on three crystals of molecules or rare-gas atoms the refractive index was 6 to 9% too high, partly because their relaxed cells are denser than the measured ones."}, "notes": ["Local fields, which are strong in a molecule or a molecular ion, would lower the index most along its bonds, and can halve the birefringence, though they hardly changed a carbonate's.", "The onsets rest on HSE06's gap, which is too narrow in such crystals, and leave out excitons, which lower a real edge and so take back much of that error, or reverse it. In our two tests, that gap lay 0.3 and 0.4 eV above the measured edge of absorption.", "The remaining notes are on the crystal's structure and ground state.", "In a crystal of molecules, the gap in r²SCAN+rVV10 was typically 35 to 45% narrower than by G₀W₀ in our tests."], "structure": {"cell": {"a": 7.358, "b": 7.719, "c": 9.775, "alpha": 96.46, "beta": 104.41, "gamma": 99.06}, "sites": [["C", "2i", 0.1066, 0.033, 0.3366], ["C", "2i", 0.1268, 0.9873, 0.1997], ["C", "2i", 0.2181, 0.5061, 0.8215], ["C", "2i", 0.2282, 0.3207, 0.3333], ["C", "2i", 0.247, 0.2749, 0.1963], ["C", "2i", 0.2643, 0.6797, 0.7719], ["C", "2i", 0.294, 0.6882, 0.6353], ["C", "2i", 0.2883, 0.8349, 0.8668], ["C", "2i", 0.2873, 0.5106, 0.4047], ["C", "2i", 0.343, -0.0005, 0.83], ["C", "2i", 0.3528, 0.8551, 0.6006], ["C", "2i", 0.3769, 0.0086, 0.6973], ["H", "2i", 0.0476, 0.9333, 0.3918], ["H", "2i", 0.0844, 0.8502, 0.1467], ["H", "2i", 0.212, 0.4151, 0.5668], ["H", "2i", 0.2643, 0.8275, 0.9709], ["H", "2i", 0.3044, 0.3762, 0.1419], ["H", "2i", 0.3581, 0.1179, 0.9055], ["H", "2i", 0.3784, 0.8616, 0.4972], ["H", "2i", 0.4229, 0.1364, 0.6681], ["O", "2i", 0.3483, 0.6279, 0.344], ["N", "2i", 0.1578, 0.1997, 0.4039], ["N", "2i", 0.1964, 0.1075, 0.1291], ["N", "2i", 0.2638, 0.532, 0.5392], ["F", "2i", 0.0741, 0.3882, 0.7238], ["F", "2i", 0.1636, 0.5228, 0.9425], ["F", "2i", 0.3694, 0.4229, 0.8463]], "relaxed_in": "r²SCAN+rVV10", "starting_structure": "a measured one from the Crystallography Open Database"}, "values": {"refractive_index_at_long_wavelengths": 1.79, "electronic_permittivity": 3.21, "refractive_index_at_589_nm": 1.86, "refractive_index_at_589_nm_by_polarisation": {"at 27° from a": 1.51, "at 44° from c": 1.93, "at 48° from c": 2.09}, "birefringence_at_long_wavelengths": 0.485, "birefringence_at_589_nm": 0.577, "abbe_number": 14, "onset_of_direct_absorption_at_1_per_μm_eV": 3.42, "onset_above_band_gap_eV": 0.07, "onset_of_direct_absorption_at_10_per_μm_eV": 3.59, "direct_absorption_at_589_nm_per_μm": 0, "efficiency_of_an_ideal_solar_cell_0.5_μm_thick_by_direct_absorption_percent": 1.6}, "ground_state": {"method": "r²SCAN+rVV10", "program": "dft", "energy_above_hull_meV_per_atom": 296, "magnetic_order": "none"}, "notes_on_the_results": {"notes": ["Every transition is moved up by 0.77 eV, which makes the least direct gap 3.39 eV, as in HSE06. The band gap in HSE06 is 3.35 eV, and without phonons nothing is absorbed between the two.", "The transition across r²SCAN+rVV10's least direct gap, at Γ, is forbidden or nearly so: its Kane energy 2|p|²/m is under 0.01 eV. The first transition at that point whose mean Kane energy is 1 eV or more lies 0.78 eV higher.", "Some polarisation reaches 1 per μm at 3.40 eV, and at 3.65 eV all of them do, a spread of 0.25 eV. The first polarisation lies at 36° from c and the last at 44° from b, 85° apart.", "Up to 10 eV, the mean ε₂, smoothed by 0.1 eV, has 7 peaks, of which the lowest in energy and the most prominent are 1.8 at 3.8 eV, 4.0 at 5.2 eV, 3.2 at 6.0 eV and 3.3 at 6.6 eV.", "The remaining notes are on the crystal's structure and ground state.", "Its volume ends 6% smaller than in the measured structure from which it began. The calculation leaves out thermal and zero-point expansion."]}, "run_times": {"this_property": ["HSE06 single point with band energies (54 atoms, 18 k-points, bands at 7 k-points): 50 s on 32 vCPUs (Intel Xeon).", "r²SCAN+rVV10 single point with independent-particle optics (54 atoms, 40 k-points, 227 bands, k·p interpolation between the k-points): 60 s on 16 vCPUs (Intel Xeon).", "r²SCAN+rVV10 single point with independent-particle optics (54 atoms, 40 k-points, 1 k-point for the optics, 75 empty bands): 47 s on 16 vCPUs (Intel Xeon).", "Together these used 55 vCPU-minutes."]}}